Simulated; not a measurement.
{"material": "amorphous B₀.₇Y₀.₃O₁.₅ on GaN", "family": "amorphous insulators on GaN and silicon carbide", "design": {"channel": "GaN", "host": "B", "guest": "Y", "share": 0.3, "nitrogen": 0}, "what": "one periodic stack of amorphous B₀.₇Y₀.₃O₁.₅ and GaN(0001), with two interfaces", "formula": "Ga120Y15B35H18N120O84", "method": "Quenched from the melt with the learned potential PET-MAD, and partly relaxed in r²SCAN with the channel's inner planes held. The barriers use this stack's line-up, HSE06 edges for the channel, and dielectric-dependent PBE0 edges for the vibrating glass. The channel is two mirrored halves, whose backs are capped with hydrogen and face each other across a gap.", "check_against_measurements": {"summary": "Barriers for holes were compared with 18 photoemission values from three groups, mostly of simple oxides on GaN. A change of insulator within one group's values was 0.63 eV off, against 1.03 eV for predicting no change, but among the metal oxides alone it was hardly better than predicting no change. Barriers for electrons failed the same check (1.6 eV off, no better than no change), and oxynitrides, the interface's own dipole and the other properties are unchecked.", "properties": {"barrier for holes": {"bar": "missed, with an error in a change of 0.63 eV, where 0.5 was allowed and predicting no change gives 1.03", "least_change_taken_as_resolved": "0.65 eV"}}, "failed": {"barrier for electrons": "an error in a change of 1.63 eV, against a bar of 0.50 and 1.60 for predicting no change"}}, "known_limit": "Against 12 measured cases on GaN and SiC, ten of this method's conduction edges were within about 0.8 eV, as often high as low. MgO's was about 3 eV too low, and that of an oxide of Al and Ti 1.5 eV too high. So a change in the barrier for electrons between insulators was no better than predicting none.", "caveats": ["By our own rule, a cell is partly crystallised if its cations' strongest Bragg peak is over half a perfect crystal's. Glassy ones have 0.15 to 0.4 of it, and some lie between.", "The hybrid's gaps of these glasses can miss those of real films by about 2 eV either way. Silica's is 9.9 eV against a measured 8.9 (Afanas'ev and Stesmans, 2000), and MgO's barriers on GaN are 2.3 eV for holes and 0.1 for electrons, against a measured 1.2 and 2.8 (Supardan and colleagues, 2019)."], "quench_ps": 13.8, "partly_crystallised": false, "strongest_bragg_peak_of_the_cations": 0.197, "barriers_ev": {"electrons": 3.501, "holes": 1.445}, "r2scan_gap_at_one_k_point_ev": 2.014, "largest_force_left_ev_angstrom": 0.609, "structure_from_learned_potential": {"lattice_angstrom": [[9.567, 5.524, 0.0], [-9.567, 5.524, 0.0], [0.0, 0.0, 48.301]], "sites_fractional": [["Ga", 0.005, 0.5094, 0.5784], ["Ga", 0.164, 0.8355, 0.5793], ["Ga", 0.0046, 0.0004, 0.5808], ["Ga", 0.1616, 0.3341, 0.5792], ["Ga", 0.3409, 0.6772, 0.5807], ["Ga", 0.3342, 0.1689, 0.5824], ["Ga", 0.5044, 0.4996, 0.5803], ["Ga", 0.6728, 0.8346, 0.5796], ["Ga", 0.5011, 0.9988, 0.5813], ["Ga", 0.6656, 0.3391, 0.5806], ["Ga", 0.8326, 0.6694, 0.5786], ["Ga", 0.8404, 0.1749, 0.5829], ["N", 0.1752, 0.6752, 0.5664], ["N", 0.3344, 0.0009, 0.5685], ["N", 0.1691, 0.17, 0.5678], ["N", 0.335, 0.5036, 0.5695], ["N", 0.5082, 0.8384, 0.5669], ["N", 0.4978, 0.3311, 0.5668], ["N", 0.6651, 0.6658, 0.5658], ["N", 0.8398, 0.0077, 0.5687], ["N", 0.669, 0.1699, 0.57], ["N", 0.8331, 0.5022, 0.5671], ["N", 0.9997, 0.8344, 0.5659], ["N", 0.9984, 0.3392, 0.5665], ["Ga", 0.1683, 0.6682, 0.5265], ["Ga", 0.3338, 0.0005, 0.5275], ["Ga", 0.1675, 0.1667, 0.5273], ["Ga", 0.334, 0.5009, 0.5277], ["Ga", 0.5011, 0.834, 0.5269], ["Ga", 0.4993, 0.3326, 0.5269], ["Ga", 0.6661, 0.6663, 0.5263], ["Ga", 0.8346, 0.0016, 0.5277], ["Ga", 0.6674, 0.1671, 0.5281], ["Ga", 0.8328, 0.5, 0.5267], ["Ga", 0.9999, 0.8336, 0.5262], ["Ga", 0.9991, 0.3334, 0.5266], ["N", 0.0, 0.5, 0.5139], ["N", 0.1667, 0.8333, 0.5139], ["N", 0.0, 0.0, 0.5139], ["N", 0.1667, 0.3333, 0.5139], ["N", 0.3333, 0.6667, 0.5139], ["N", 0.3333, 0.1667, 0.5139], ["N", 0.5, 0.5, 0.5139], ["N", 0.6667, 0.8333, 0.5139], ["N", 0.5, 0.0, 0.5139], ["N", 0.6667, 0.3333, 0.5139], ["N", 0.8333, 0.6667, 0.5139], ["N", 0.8333, 0.1667, 0.5139], ["Ga", 0.0, 0.5, 0.4733], ["Ga", 0.1667, 0.8333, 0.4733], ["Ga", 0.0, 0.0, 0.4733], ["Ga", 0.1667, 0.3333, 0.4733], ["Ga", 0.3333, 0.6667, 0.4733], ["Ga", 0.3333, 0.1667, 0.4733], ["Ga", 0.5, 0.5, 0.4733], ["Ga", 0.6667, 0.8333, 0.4733], ["Ga", 0.5, 0.0, 0.4733], ["Ga", 0.6667, 0.3333, 0.4733], ["Ga", 0.8333, 0.6667, 0.4733], ["Ga", 0.8333, 0.1667, 0.4733], ["N", 0.1667, 0.6667, 0.4601], ["N", 0.3333, 1.0, 0.4601], ["N", 0.1667, 0.1667, 0.4601], ["N", 0.3333, 0.5, 0.4601], ["N", 0.5, 0.8333, 0.4601], ["N", 0.5, 0.3333, 0.4601], ["N", 0.6667, 0.6667, 0.4601], ["N", 0.8333, 1.0, 0.4601], ["N", 0.6667, 0.1667, 0.4601], ["N", 0.8333, 0.5, 0.4601], ["N", 0.0, 0.8333, 0.4601], ["N", 1.0, 0.3333, 0.4601], ["Ga", 0.1667, 0.6667, 0.4196], ["Ga", 0.3333, 1.0, 0.4196], ["Ga", 0.1667, 0.1667, 0.4196], ["Ga", 0.3333, 0.5, 0.4196], ["Ga", 0.5, 0.8333, 0.4196], ["Ga", 0.5, 0.3333, 0.4196], ["Ga", 0.6667, 0.6667, 0.4196], ["Ga", 0.8333, 1.0, 0.4196], ["Ga", 0.6667, 0.1667, 0.4196], ["Ga", 0.8333, 0.5, 0.4196], ["Ga", 0.0, 0.8333, 0.4196], ["Ga", 1.0, 0.3333, 0.4196], ["N", 0.0, 0.5, 0.4063], ["N", 0.1667, 0.8333, 0.4063], ["N", 0.0, 0.0, 0.4063], ["N", 0.1667, 0.3333, 0.4063], ["N", 0.3333, 0.6667, 0.4063], ["N", 0.3333, 0.1667, 0.4063], ["N", 0.5, 0.5, 0.4063], ["N", 0.6667, 0.8333, 0.4063], ["N", 0.5, 0.0, 0.4063], ["N", 0.6667, 0.3333, 0.4063], ["N", 0.8333, 0.6667, 0.4063], ["N", 0.8333, 0.1667, 0.4063], ["Ga", 0.0, 0.5, 0.3658], ["Ga", 0.1667, 0.8333, 0.3658], ["Ga", 0.0, 0.0, 0.3658], ["Ga", 0.1667, 0.3333, 0.3658], ["Ga", 0.3333, 0.6667, 0.3658], ["Ga", 0.3333, 0.1667, 0.3658], ["Ga", 0.5, 0.5, 0.3658], ["Ga", 0.6667, 0.8333, 0.3658], ["Ga", 0.5, 0.0, 0.3658], ["Ga", 0.6667, 0.3333, 0.3658], ["Ga", 0.8333, 0.6667, 0.3658], ["Ga", 0.8333, 0.1667, 0.3658], ["N", 0.1667, 0.6667, 0.3526], ["N", 0.3333, 1.0, 0.3526], ["N", 0.1667, 0.1667, 0.3526], ["N", 0.3333, 0.5, 0.3526], ["N", 0.5, 0.8333, 0.3526], ["N", 0.5, 0.3333, 0.3526], ["N", 0.6667, 0.6667, 0.3526], ["N", 0.8333, 1.0, 0.3526], ["N", 0.6667, 0.1667, 0.3526], ["N", 0.8333, 0.5, 0.3526], ["N", 0.0, 0.8333, 0.3526], ["N", 1.0, 0.3333, 0.3526], ["H", 0.3333, 1.0, 0.3314], ["H", 0.1667, 0.1667, 0.3314], ["H", 0.3333, 0.5, 0.3314], ["H", 0.5, 0.8333, 0.3314], ["H", 0.6667, 0.6667, 0.3314], ["H", 0.6667, 0.1667, 0.3314], ["H", 0.8333, 0.5, 0.3314], ["H", 0.0, 0.8333, 0.3314], ["H", 1.0, 0.3333, 0.3314], ["Ga", 0.0011, 0.4965, 0.0013], ["Ga", 0.1688, 0.8362, 0.9985], ["Ga", 0.9969, 0.9969, 0.002], ["Ga", 0.1663, 0.3353, 0.0012], ["Ga", 0.3344, 0.6667, 0.0007], ["Ga", 0.3361, 0.1696, 0.9997], ["Ga", 0.5003, 0.4998, 0.9983], ["Ga", 0.6637, 0.8291, 0.0012], ["Ga", 0.5008, 0.9968, 0.0036], ["Ga", 0.666, 0.3292, 0.9983], ["Ga", 0.8337, 0.6639, 0.9994], ["Ga", 0.8311, 0.1628, 0.0014], ["N", 0.1662, 0.6663, 0.0127], ["N", 0.3343, 0.0018, 0.0135], ["N", 0.1655, 0.166, 0.0124], ["N", 0.3324, 0.5003, 0.0135], ["N", 0.4983, 0.8295, 0.0157], ["N", 0.5034, 0.3347, 0.013], ["N", 0.6681, 0.6647, 0.0128], ["N", 0.8305, 0.9964, 0.0142], ["N", 0.6676, 0.1652, 0.0139], ["N", 0.8333, 0.4965, 0.0125], ["N", 0.9996, 0.8319, 0.0129], ["N", 0.9975, 0.3289, 0.0142], ["Ga", 0.1671, 0.6671, 0.0534], ["Ga", 0.3329, 0.0003, 0.0538], ["Ga", 0.1672, 0.1669, 0.0536], ["Ga", 0.3341, 0.5006, 0.0537], ["Ga", 0.4997, 0.8324, 0.055], ["Ga", 0.501, 0.334, 0.0531], ["Ga", 0.6666, 0.6658, 0.0533], ["Ga", 0.8325, 0.9994, 0.0543], ["Ga", 0.6672, 0.1675, 0.0541], ["Ga", 0.8327, 0.4991, 0.0533], ["Ga", 0.9999, 0.8324, 0.0535], ["Ga", 0.9998, 0.3328, 0.0543], ["N", 0.0, 0.5, 0.067], ["N", 0.1667, 0.8333, 0.067], ["N", 0.0, 0.0, 0.067], ["N", 0.1667, 0.3333, 0.067], ["N", 0.3333, 0.6667, 0.067], ["N", 0.3333, 0.1667, 0.067], ["N", 0.5, 0.5, 0.067], ["N", 0.6667, 0.8333, 0.067], ["N", 0.5, 0.0, 0.067], ["N", 0.6667, 0.3333, 0.067], ["N", 0.8333, 0.6667, 0.067], ["N", 0.8333, 0.1667, 0.067], ["Ga", 0.0, 0.5, 0.1075], ["Ga", 0.1667, 0.8333, 0.1075], ["Ga", 0.0, 0.0, 0.1075], ["Ga", 0.1667, 0.3333, 0.1075], ["Ga", 0.3333, 0.6667, 0.1075], ["Ga", 0.3333, 0.1667, 0.1075], ["Ga", 0.5, 0.5, 0.1075], ["Ga", 0.6667, 0.8333, 0.1075], ["Ga", 0.5, 0.0, 0.1075], ["Ga", 0.6667, 0.3333, 0.1075], ["Ga", 0.8333, 0.6667, 0.1075], ["Ga", 0.8333, 0.1667, 0.1075], ["N", 0.1667, 0.6667, 0.1208], ["N", 0.3333, 1.0, 0.1208], ["N", 0.1667, 0.1667, 0.1208], ["N", 0.3333, 0.5, 0.1208], ["N", 0.5, 0.8333, 0.1208], ["N", 0.5, 0.3333, 0.1208], ["N", 0.6667, 0.6667, 0.1208], ["N", 0.8333, 1.0, 0.1208], ["N", 0.6667, 0.1667, 0.1208], ["N", 0.8333, 0.5, 0.1208], ["N", 0.0, 0.8333, 0.1208], ["N", 1.0, 0.3333, 0.1208], ["Ga", 0.1667, 0.6667, 0.1613], ["Ga", 0.3333, 1.0, 0.1613], ["Ga", 0.1667, 0.1667, 0.1613], ["Ga", 0.3333, 0.5, 0.1613], ["Ga", 0.5, 0.8333, 0.1613], ["Ga", 0.5, 0.3333, 0.1613], ["Ga", 0.6667, 0.6667, 0.1613], ["Ga", 0.8333, 1.0, 0.1613], ["Ga", 0.6667, 0.1667, 0.1613], ["Ga", 0.8333, 0.5, 0.1613], ["Ga", 0.0, 0.8333, 0.1613], ["Ga", 1.0, 0.3333, 0.1613], ["N", 0.0, 0.5, 0.1746], ["N", 0.1667, 0.8333, 0.1746], ["N", 0.0, 0.0, 0.1746], ["N", 0.1667, 0.3333, 0.1746], ["N", 0.3333, 0.6667, 0.1746], ["N", 0.3333, 0.1667, 0.1746], ["N", 0.5, 0.5, 0.1746], ["N", 0.6667, 0.8333, 0.1746], ["N", 0.5, 0.0, 0.1746], ["N", 0.6667, 0.3333, 0.1746], ["N", 0.8333, 0.6667, 0.1746], ["N", 0.8333, 0.1667, 0.1746], ["Ga", 0.0, 0.5, 0.2151], ["Ga", 0.1667, 0.8333, 0.2151], ["Ga", 0.0, 0.0, 0.2151], ["Ga", 0.1667, 0.3333, 0.2151], ["Ga", 0.3333, 0.6667, 0.2151], ["Ga", 0.3333, 0.1667, 0.2151], ["Ga", 0.5, 0.5, 0.2151], ["Ga", 0.6667, 0.8333, 0.2151], ["Ga", 0.5, 0.0, 0.2151], ["Ga", 0.6667, 0.3333, 0.2151], ["Ga", 0.8333, 0.6667, 0.2151], ["Ga", 0.8333, 0.1667, 0.2151], ["N", 0.1667, 0.6667, 0.2283], ["N", 0.3333, 1.0, 0.2283], ["N", 0.1667, 0.1667, 0.2283], ["N", 0.3333, 0.5, 0.2283], ["N", 0.5, 0.8333, 0.2283], ["N", 0.5, 0.3333, 0.2283], ["N", 0.6667, 0.6667, 0.2283], ["N", 0.8333, 1.0, 0.2283], ["N", 0.6667, 0.1667, 0.2283], ["N", 0.8333, 0.5, 0.2283], ["N", 0.0, 0.8333, 0.2283], ["N", 1.0, 0.3333, 0.2283], ["H", 0.3333, 1.0, 0.2495], ["H", 0.1667, 0.1667, 0.2495], ["H", 0.3333, 0.5, 0.2495], ["H", 0.5, 0.8333, 0.2495], ["H", 0.6667, 0.6667, 0.2495], ["H", 0.6667, 0.1667, 0.2495], ["H", 0.8333, 0.5, 0.2495], ["H", 0.0, 0.8333, 0.2495], ["H", 1.0, 0.3333, 0.2495], ["Y", 0.5655, 0.1432, 0.8419], ["B", 0.0003, 0.2638, 0.6338], ["O", 0.4548, 0.8459, 0.6605], ["Y", 0.8468, 0.6113, 0.684], ["O", 0.9217, 0.8377, 0.701], ["O", 0.0325, 0.2761, 0.6607], ["B", 0.2968, 0.5449, 0.7096], ["B", 0.749, 0.1018, 0.7154], ["O", 0.8625, 0.6557, 0.7941], ["O", 0.9277, 0.8253, 0.9265], ["O", 0.4961, 0.162, 0.7266], ["O", 0.1016, 0.0791, 0.6962], ["O", 0.1704, 0.7131, 0.7705], ["Y", 0.6465, 0.1896, 0.6498], ["B", 0.1763, 0.054, 0.8302], ["O", 0.9482, 0.9959, 0.9631], ["B", 0.7563, 0.7468, 0.6278], ["Y", 0.8279, 0.3988, 0.9281], ["O", 0.3689, 0.7207, 0.9621], ["O", 0.2266, 0.1682, 0.8432], ["O", 0.4968, 0.6501, 0.6613], ["B", 0.1495, 0.4367, 0.9055], ["B", 0.6365, 0.7344, 0.668], ["O", 0.8238, 0.6851, 0.6163], ["O", 0.4717, 0.4935, 0.9622], ["O", 0.0336, 0.9877, 0.6178], ["O", 0.5299, 0.5266, 0.8341], ["O", 0.4695, 0.2074, 0.7751], ["O", 0.3181, 0.9864, 0.8695], ["O", 0.4553, 0.6775, 0.814], ["O", 0.9284, 0.3463, 0.7134], ["O", 0.5127, 0.2803, 0.8632], ["O", 0.0407, 0.6646, 0.6568], ["O", 0.0694, 0.9097, 0.6613], ["B", 0.996, 0.0739, 0.7585], ["O", 0.5274, 0.9749, 0.8697], ["B", 0.5175, 0.0462, 0.734], ["O", 0.3952, 0.6966, 0.7027], ["O", 0.7157, 0.6483, 0.7568], ["O", 0.1836, 0.5689, 0.9025], ["B", 0.5532, 0.6286, 0.8168], ["O", 0.4482, 0.923, 0.716], ["B", 0.1041, 0.6215, 0.6774], ["O", 0.0595, 0.6406, 0.7022], ["Y", 0.7533, 0.8376, 0.7284], ["O", 0.1506, 0.3454, 0.9621], ["O", 0.6349, 0.8279, 0.6866], ["Y", 0.3391, 0.3439, 0.9351], ["B", 0.7258, 0.5759, 0.7341], ["O", 0.0158, 0.4676, 0.9627], ["O", 0.4594, 0.3464, 0.7382], ["O", 0.9074, 0.9472, 0.7632], ["O", 0.113, 0.8155, 0.6189], ["O", 0.9834, 0.603, 0.849], ["B", 0.9142, 0.9289, 0.9361], ["O", 0.4373, 0.0261, 0.8078], ["O", 0.3119, 0.4437, 0.6957], ["B", 0.834, 0.3109, 0.693], ["B", 0.4534, 0.809, 0.7236], ["B", 0.4544, 0.0814, 0.782], ["O", 0.2746, 0.5118, 0.8449], ["O", 0.6644, 0.0851, 0.7369], ["B", 0.9223, 0.5053, 0.8658], ["O", 0.5101, 0.969, 0.9647], ["O", 0.6019, 0.2642, 0.9075], ["B", 0.0612, 0.3829, 0.9507], ["B", 0.48, 0.7572, 0.6771], ["O", 0.7576, 0.2535, 0.817], ["B", 0.3686, 0.2018, 0.6453], ["B", 0.3228, 0.624, 0.8292], ["Y", 0.3838, 0.7919, 0.7828], ["O", 0.3452, 0.1806, 0.9618], ["O", 0.7339, 0.1635, 0.6904], ["B", 0.0714, 0.9134, 0.6337], ["O", 0.2063, 0.5126, 0.7299], ["Y", 0.2767, 0.4622, 0.6492], ["O", 0.1211, 0.3288, 0.6164], ["B", 0.2902, 0.0623, 0.886], ["B", 0.8772, 0.0667, 0.9506], ["B", 0.5037, 0.8386, 0.9622], ["Y", 0.0665, 0.7144, 0.8091], ["B", 0.0311, 0.948, 0.6871], ["O", 0.3641, 0.7159, 0.6186], ["O", 0.3251, 0.2894, 0.6554], ["O", 0.9404, 0.4309, 0.7852], ["O", 0.5246, 0.4842, 0.6178], ["Y", 0.4714, 0.1157, 0.9404], ["O", 0.3798, 0.9132, 0.9111], ["O", 0.4937, 0.4049, 0.9003], ["O", 0.8365, 0.6461, 0.9617], ["O", 0.1742, 0.8466, 0.9616], ["Y", 0.3626, 0.3914, 0.8607], ["O", 0.3439, 0.1451, 0.6193], ["B", 0.605, 0.4407, 0.6321], ["O", 0.2235, 0.3737, 0.8992], ["O", 0.8116, 0.3859, 0.6738], ["Y", 0.2029, 0.7243, 0.9318], ["O", 0.512, 0.7848, 0.7457], ["O", 0.1252, 0.9371, 0.8186], ["O", 0.6545, 0.3564, 0.6191], ["O", 0.8658, 0.2047, 0.6218], ["O", 0.8466, 0.1552, 0.9624], ["O", 0.623, 0.8334, 0.964], ["O", 0.0212, 0.3529, 0.923], ["O", 0.6308, 0.4661, 0.6594], ["Y", 0.4701, 0.3569, 0.6936], ["Y", 0.0266, 0.5411, 0.7424], ["B", 0.4416, 0.8419, 0.6322], ["O", 0.9624, 0.6317, 0.9236], ["B", 0.7547, 0.6654, 0.7855], ["O", 0.6688, 0.6991, 0.8002], ["O", 0.8151, 0.5281, 0.7308], ["O", 0.8533, 0.4031, 0.8818], ["O", 0.5087, 0.9743, 0.6197], ["O", 0.2617, 0.7012, 0.8221], ["B", 0.0601, 0.6748, 0.6292], ["B", 0.4172, 0.9469, 0.8844], ["B", 0.5416, 0.3208, 0.8904], ["O", 0.1843, 0.5691, 0.6701], ["O", 0.0304, 0.5623, 0.6145], ["O", 0.8628, 0.0093, 0.9244], ["O", 0.6671, 0.2935, 0.9612], ["O", 0.2772, 0.1246, 0.9062], ["O", 0.6618, 0.592, 0.7105], ["O", 0.455, 0.9956, 0.7617], ["B", 0.4743, 0.2408, 0.7466], ["O", 0.6962, 0.8157, 0.6165], ["O", 0.0821, 0.1999, 0.7533], ["Y", 0.0707, 0.25, 0.7074], ["B", 0.913, 0.7024, 0.9386], ["B", 0.8481, 0.3414, 0.8006], ["O", 0.4556, 0.1794, 0.663], ["O", 0.7506, 0.738, 0.6569], ["O", 0.8463, 0.0627, 0.7159]]}, "structure_after_r2scan": {"lattice_angstrom": [[9.567, 5.524, 0.0], [-9.567, 5.524, 0.0], [0.0, 0.0, 48.301]], "sites_fractional": [["Ga", 0.0041, 0.5093, 0.5782], ["Ga", 0.1629, 0.835, 0.5798], ["Ga", 0.0048, 0.0006, 0.5813], ["Ga", 0.1601, 0.3334, 0.579], ["Ga", 0.34, 0.6777, 0.5809], ["Ga", 0.3342, 0.1688, 0.5824], ["Ga", 0.5039, 0.5001, 0.58], ["Ga", 0.672, 0.8351, 0.5797], ["Ga", 0.4994, 0.9982, 0.5819], ["Ga", 0.6653, 0.3395, 0.5807], ["Ga", 0.8315, 0.6706, 0.5793], ["Ga", 0.8387, 0.1743, 0.5828], ["N", 0.1746, 0.6757, 0.5664], ["N", 0.3332, 0.0002, 0.5686], ["N", 0.1689, 0.1699, 0.5679], ["N", 0.3339, 0.5038, 0.5695], ["N", 0.5074, 0.8388, 0.567], ["N", 0.4975, 0.3312, 0.5667], ["N", 0.6651, 0.6668, 0.5657], ["N", 0.84, 0.0079, 0.5687], ["N", 0.6673, 0.1694, 0.5701], ["N", 0.8326, 0.5036, 0.5672], ["N", 0.9993, 0.8345, 0.5661], ["N", 0.997, 0.3391, 0.5663], ["Ga", 0.1684, 0.6685, 0.5266], ["Ga", 0.3335, 0.0002, 0.5277], ["Ga", 0.1674, 0.1666, 0.5274], ["Ga", 0.3339, 0.501, 0.5278], ["Ga", 0.5011, 0.8342, 0.527], ["Ga", 0.4993, 0.3325, 0.527], ["Ga", 0.6665, 0.6666, 0.5263], ["Ga", 0.8349, 0.0017, 0.5278], ["Ga", 0.667, 0.1669, 0.5282], ["Ga", 0.8327, 0.5004, 0.5269], ["Ga", 0.9998, 0.8335, 0.5265], ["Ga", 0.9988, 0.3334, 0.5265], ["N", 0.0, 0.5, 0.5139], ["N", 0.1667, 0.8333, 0.5139], ["N", 0.0, 0.0, 0.5139], ["N", 0.1667, 0.3333, 0.5139], ["N", 0.3333, 0.6667, 0.5139], ["N", 0.3333, 0.1667, 0.5139], ["N", 0.5, 0.5, 0.5139], ["N", 0.6667, 0.8333, 0.5139], ["N", 0.5, 0.0, 0.5139], ["N", 0.6667, 0.3333, 0.5139], ["N", 0.8333, 0.6667, 0.5139], ["N", 0.8333, 0.1667, 0.5139], ["Ga", 0.0, 0.5, 0.4733], ["Ga", 0.1667, 0.8333, 0.4733], ["Ga", 0.0, 0.0, 0.4733], ["Ga", 0.1667, 0.3333, 0.4733], ["Ga", 0.3333, 0.6667, 0.4733], ["Ga", 0.3333, 0.1667, 0.4733], ["Ga", 0.5, 0.5, 0.4733], ["Ga", 0.6667, 0.8333, 0.4733], ["Ga", 0.5, 0.0, 0.4733], ["Ga", 0.6667, 0.3333, 0.4733], ["Ga", 0.8333, 0.6667, 0.4733], ["Ga", 0.8333, 0.1667, 0.4733], ["N", 0.1667, 0.6667, 0.4601], ["N", 0.3333, 1.0, 0.4601], ["N", 0.1667, 0.1667, 0.4601], ["N", 0.3333, 0.5, 0.4601], ["N", 0.5, 0.8333, 0.4601], ["N", 0.5, 0.3333, 0.4601], ["N", 0.6667, 0.6667, 0.4601], ["N", 0.8333, 1.0, 0.4601], ["N", 0.6667, 0.1667, 0.4601], ["N", 0.8333, 0.5, 0.4601], ["N", 0.0, 0.8333, 0.4601], ["N", 1.0, 0.3333, 0.4601], ["Ga", 0.1667, 0.6667, 0.4196], ["Ga", 0.3333, 1.0, 0.4196], ["Ga", 0.1667, 0.1667, 0.4196], ["Ga", 0.3333, 0.5, 0.4196], ["Ga", 0.5, 0.8333, 0.4196], ["Ga", 0.5, 0.3333, 0.4196], ["Ga", 0.6667, 0.6667, 0.4196], ["Ga", 0.8333, 1.0, 0.4196], ["Ga", 0.6667, 0.1667, 0.4196], ["Ga", 0.8333, 0.5, 0.4196], ["Ga", 0.0, 0.8333, 0.4196], ["Ga", 1.0, 0.3333, 0.4196], ["N", 0.0, 0.5, 0.4063], ["N", 0.1667, 0.8333, 0.4063], ["N", 0.0, 0.0, 0.4063], ["N", 0.1667, 0.3333, 0.4063], ["N", 0.3333, 0.6667, 0.4063], ["N", 0.3333, 0.1667, 0.4063], ["N", 0.5, 0.5, 0.4063], ["N", 0.6667, 0.8333, 0.4063], ["N", 0.5, 0.0, 0.4063], ["N", 0.6667, 0.3333, 0.4063], ["N", 0.8333, 0.6667, 0.4063], ["N", 0.8333, 0.1667, 0.4063], ["Ga", 0.0, 0.5, 0.3658], ["Ga", 0.1667, 0.8333, 0.3658], ["Ga", 0.0, 0.0, 0.3658], ["Ga", 0.1667, 0.3333, 0.3658], ["Ga", 0.3333, 0.6667, 0.3658], ["Ga", 0.3333, 0.1667, 0.3658], ["Ga", 0.5, 0.5, 0.3658], ["Ga", 0.6667, 0.8333, 0.3658], ["Ga", 0.5, 0.0, 0.3658], ["Ga", 0.6667, 0.3333, 0.3658], ["Ga", 0.8333, 0.6667, 0.3658], ["Ga", 0.8333, 0.1667, 0.3658], ["N", 0.1667, 0.6667, 0.3526], ["N", 0.3333, 1.0, 0.3526], ["N", 0.1667, 0.1667, 0.3526], ["N", 0.3333, 0.5, 0.3526], ["N", 0.5, 0.8333, 0.3526], ["N", 0.5, 0.3333, 0.3526], ["N", 0.6667, 0.6667, 0.3526], ["N", 0.8333, 1.0, 0.3526], ["N", 0.6667, 0.1667, 0.3526], ["N", 0.8333, 0.5, 0.3526], ["N", 0.0, 0.8333, 0.3526], ["N", 1.0, 0.3333, 0.3526], ["H", 0.3333, 1.0, 0.3314], ["H", 0.1667, 0.1667, 0.3314], ["H", 0.3333, 0.5, 0.3314], ["H", 0.5, 0.8333, 0.3314], ["H", 0.6667, 0.6667, 0.3314], ["H", 0.6667, 0.1667, 0.3314], ["H", 0.8333, 0.5, 0.3314], ["H", 0.0, 0.8333, 0.3314], ["H", 1.0, 0.3333, 0.3314], ["Ga", 0.9995, 0.4955, 0.0011], ["Ga", 0.1654, 0.8337, 0.9984], ["Ga", 0.9949, 0.9957, 0.0019], ["Ga", 0.1659, 0.3355, 0.0008], ["Ga", 0.3329, 0.6667, 0.0003], ["Ga", 0.3343, 0.1688, 0.999], ["Ga", 0.4983, 0.4983, 0.998], ["Ga", 0.6609, 0.8288, 0.0009], ["Ga", 0.4992, 0.9976, 0.0028], ["Ga", 0.6646, 0.3281, 0.9981], ["Ga", 0.8321, 0.6632, 0.9991], ["Ga", 0.8302, 0.1623, 0.0013], ["N", 0.1649, 0.665, 0.0127], ["N", 0.3321, 0.0006, 0.013], ["N", 0.1639, 0.1656, 0.0122], ["N", 0.3315, 0.5005, 0.0133], ["N", 0.4964, 0.8301, 0.0154], ["N", 0.5017, 0.3331, 0.0129], ["N", 0.6663, 0.6645, 0.0124], ["N", 0.8288, 0.9956, 0.0141], ["N", 0.6664, 0.1642, 0.0138], ["N", 0.8322, 0.496, 0.0124], ["N", 0.9974, 0.8311, 0.013], ["N", 0.9969, 0.3284, 0.0142], ["Ga", 0.167, 0.6669, 0.0533], ["Ga", 0.3327, 0.0002, 0.0534], ["Ga", 0.1671, 0.167, 0.0534], ["Ga", 0.3338, 0.5007, 0.0535], ["Ga", 0.4994, 0.8327, 0.0547], ["Ga", 0.5008, 0.3337, 0.053], ["Ga", 0.6664, 0.6659, 0.0531], ["Ga", 0.8322, 0.9993, 0.0542], ["Ga", 0.6668, 0.1671, 0.0539], ["Ga", 0.8325, 0.499, 0.0531], ["Ga", 0.9995, 0.8323, 0.0535], ["Ga", 0.9998, 0.3328, 0.0542], ["N", 0.0, 0.5, 0.067], ["N", 0.1667, 0.8333, 0.067], ["N", 0.0, 0.0, 0.067], ["N", 0.1667, 0.3333, 0.067], ["N", 0.3333, 0.6667, 0.067], ["N", 0.3333, 0.1667, 0.067], ["N", 0.5, 0.5, 0.067], ["N", 0.6667, 0.8333, 0.067], ["N", 0.5, 0.0, 0.067], ["N", 0.6667, 0.3333, 0.067], ["N", 0.8333, 0.6667, 0.067], ["N", 0.8333, 0.1667, 0.067], ["Ga", 0.0, 0.5, 0.1075], ["Ga", 0.1667, 0.8333, 0.1075], ["Ga", 0.0, 0.0, 0.1075], ["Ga", 0.1667, 0.3333, 0.1075], ["Ga", 0.3333, 0.6667, 0.1075], ["Ga", 0.3333, 0.1667, 0.1075], ["Ga", 0.5, 0.5, 0.1075], ["Ga", 0.6667, 0.8333, 0.1075], ["Ga", 0.5, 0.0, 0.1075], ["Ga", 0.6667, 0.3333, 0.1075], ["Ga", 0.8333, 0.6667, 0.1075], ["Ga", 0.8333, 0.1667, 0.1075], ["N", 0.1667, 0.6667, 0.1208], ["N", 0.3333, 1.0, 0.1208], ["N", 0.1667, 0.1667, 0.1208], ["N", 0.3333, 0.5, 0.1208], ["N", 0.5, 0.8333, 0.1208], ["N", 0.5, 0.3333, 0.1208], ["N", 0.6667, 0.6667, 0.1208], ["N", 0.8333, 1.0, 0.1208], ["N", 0.6667, 0.1667, 0.1208], ["N", 0.8333, 0.5, 0.1208], ["N", 0.0, 0.8333, 0.1208], ["N", 1.0, 0.3333, 0.1208], ["Ga", 0.1667, 0.6667, 0.1613], ["Ga", 0.3333, 1.0, 0.1613], ["Ga", 0.1667, 0.1667, 0.1613], ["Ga", 0.3333, 0.5, 0.1613], ["Ga", 0.5, 0.8333, 0.1613], ["Ga", 0.5, 0.3333, 0.1613], ["Ga", 0.6667, 0.6667, 0.1613], ["Ga", 0.8333, 1.0, 0.1613], ["Ga", 0.6667, 0.1667, 0.1613], ["Ga", 0.8333, 0.5, 0.1613], ["Ga", 0.0, 0.8333, 0.1613], ["Ga", 1.0, 0.3333, 0.1613], ["N", 0.0, 0.5, 0.1746], ["N", 0.1667, 0.8333, 0.1746], ["N", 0.0, 0.0, 0.1746], ["N", 0.1667, 0.3333, 0.1746], ["N", 0.3333, 0.6667, 0.1746], ["N", 0.3333, 0.1667, 0.1746], ["N", 0.5, 0.5, 0.1746], ["N", 0.6667, 0.8333, 0.1746], ["N", 0.5, 0.0, 0.1746], ["N", 0.6667, 0.3333, 0.1746], ["N", 0.8333, 0.6667, 0.1746], ["N", 0.8333, 0.1667, 0.1746], ["Ga", 0.0, 0.5, 0.2151], ["Ga", 0.1667, 0.8333, 0.2151], ["Ga", 0.0, 0.0, 0.2151], ["Ga", 0.1667, 0.3333, 0.2151], ["Ga", 0.3333, 0.6667, 0.2151], ["Ga", 0.3333, 0.1667, 0.2151], ["Ga", 0.5, 0.5, 0.2151], ["Ga", 0.6667, 0.8333, 0.2151], ["Ga", 0.5, 0.0, 0.2151], ["Ga", 0.6667, 0.3333, 0.2151], ["Ga", 0.8333, 0.6667, 0.2151], ["Ga", 0.8333, 0.1667, 0.2151], ["N", 0.1667, 0.6667, 0.2283], ["N", 0.3333, 1.0, 0.2283], ["N", 0.1667, 0.1667, 0.2283], ["N", 0.3333, 0.5, 0.2283], ["N", 0.5, 0.8333, 0.2283], ["N", 0.5, 0.3333, 0.2283], ["N", 0.6667, 0.6667, 0.2283], ["N", 0.8333, 1.0, 0.2283], ["N", 0.6667, 0.1667, 0.2283], ["N", 0.8333, 0.5, 0.2283], ["N", 0.0, 0.8333, 0.2283], ["N", 1.0, 0.3333, 0.2283], ["H", 0.3333, 1.0, 0.2495], ["H", 0.1667, 0.1667, 0.2495], ["H", 0.3333, 0.5, 0.2495], ["H", 0.5, 0.8333, 0.2495], ["H", 0.6667, 0.6667, 0.2495], ["H", 0.6667, 0.1667, 0.2495], ["H", 0.8333, 0.5, 0.2495], ["H", 0.0, 0.8333, 0.2495], ["H", 1.0, 0.3333, 0.2495], ["Y", 0.6114, 0.1738, 0.849], ["B", 0.9958, 0.265, 0.6333], ["O", 0.4427, 0.8423, 0.6614], ["Y", 0.8477, 0.6201, 0.685], ["O", 0.9202, 0.8417, 0.7027], ["O", 0.028, 0.2808, 0.6603], ["B", 0.2852, 0.5391, 0.7083], ["B", 0.7494, 0.0823, 0.7114], ["O", 0.8629, 0.6659, 0.7947], ["O", 0.9195, 0.8199, 0.9262], ["O", 0.5278, 0.1458, 0.7291], ["O", 0.1068, 0.0815, 0.6953], ["O", 0.1714, 0.7092, 0.77], ["Y", 0.6428, 0.1934, 0.6503], ["B", 0.1897, 0.0284, 0.8351], ["O", 0.9402, 0.9882, 0.963], ["B", 0.7537, 0.7522, 0.6284], ["Y", 0.8213, 0.3955, 0.9285], ["O", 0.3652, 0.7203, 0.9618], ["O", 0.2284, 0.1292, 0.8535], ["O", 0.4927, 0.651, 0.6617], ["B", 0.1439, 0.4337, 0.9051], ["B", 0.632, 0.7399, 0.6684], ["O", 0.8217, 0.6903, 0.617], ["O", 0.4674, 0.4863, 0.962], ["O", 0.0356, 0.9878, 0.6181], ["O", 0.5344, 0.5339, 0.8347], ["O", 0.4972, 0.2171, 0.7742], ["O", 0.3277, 0.9981, 0.8686], ["O", 0.4541, 0.68, 0.8152], ["O", 0.9154, 0.3373, 0.7153], ["O", 0.5198, 0.2971, 0.8635], ["O", 0.0309, 0.6552, 0.6567], ["O", 0.0577, 0.8997, 0.6619], ["B", 0.9801, 0.082, 0.7592], ["O", 0.539, 0.998, 0.8758], ["B", 0.5285, 0.025, 0.7383], ["O", 0.3853, 0.689, 0.7031], ["O", 0.7144, 0.6541, 0.7572], ["O", 0.1752, 0.565, 0.9019], ["B", 0.5546, 0.6348, 0.8174], ["O", 0.4207, 0.8959, 0.7247], ["B", 0.0989, 0.6188, 0.6775], ["O", 0.0572, 0.641, 0.7022], ["Y", 0.7419, 0.8419, 0.7296], ["O", 0.1494, 0.3448, 0.9618], ["O", 0.6242, 0.8292, 0.6873], ["Y", 0.3371, 0.3414, 0.934], ["B", 0.7248, 0.5814, 0.7347], ["O", 0.011, 0.4633, 0.9627], ["O", 0.4755, 0.3271, 0.7337], ["O", 0.8876, 0.9577, 0.7646], ["O", 0.1104, 0.8122, 0.6194], ["O", 0.9702, 0.564, 0.8468], ["B", 0.9068, 0.9238, 0.9358], ["O", 0.4842, 0.0776, 0.8134], ["O", 0.3055, 0.441, 0.6945], ["B", 0.8205, 0.3044, 0.6951], ["B", 0.4351, 0.7831, 0.7267], ["B", 0.4966, 0.1049, 0.7862], ["O", 0.2668, 0.5015, 0.8433], ["O", 0.6632, 0.0282, 0.7334], ["B", 0.9087, 0.4669, 0.8636], ["O", 0.5015, 0.9689, 0.9639], ["O", 0.6027, 0.2843, 0.9086], ["B", 0.0579, 0.3803, 0.9505], ["B", 0.4714, 0.7554, 0.6778], ["O", 0.7994, 0.2602, 0.8209], ["B", 0.3692, 0.2076, 0.6447], ["B", 0.3187, 0.6191, 0.8291], ["Y", 0.3825, 0.7855, 0.783], ["O", 0.3369, 0.1748, 0.9612], ["O", 0.7272, 0.1566, 0.6902], ["B", 0.0669, 0.9092, 0.6343], ["O", 0.1943, 0.5023, 0.7286], ["Y", 0.2722, 0.4647, 0.6479], ["O", 0.1169, 0.327, 0.6159], ["B", 0.2922, 0.0939, 0.8778], ["B", 0.8726, 0.0625, 0.9505], ["B", 0.499, 0.8401, 0.9615], ["Y", 0.058, 0.6911, 0.8081], ["B", 0.0283, 0.948, 0.6879], ["O", 0.3593, 0.7142, 0.619], ["O", 0.3253, 0.2972, 0.6531], ["O", 0.9541, 0.4523, 0.7881], ["O", 0.5279, 0.4894, 0.6172], ["Y", 0.4615, 0.1144, 0.9378], ["O", 0.3627, 0.9127, 0.9112], ["O", 0.4994, 0.4278, 0.8997], ["O", 0.8318, 0.6408, 0.9615], ["O", 0.1558, 0.8312, 0.9617], ["Y", 0.3692, 0.3998, 0.8613], ["O", 0.3478, 0.1459, 0.6192], ["B", 0.6098, 0.4481, 0.6314], ["O", 0.2196, 0.3726, 0.8986], ["O", 0.7945, 0.382, 0.6773], ["Y", 0.1973, 0.7238, 0.9307], ["O", 0.4951, 0.7497, 0.7472], ["O", 0.1412, 0.9311, 0.8186], ["O", 0.6567, 0.3605, 0.6191], ["O", 0.8616, 0.2054, 0.6215], ["O", 0.8452, 0.1531, 0.9623], ["O", 0.6198, 0.8374, 0.9639], ["O", 0.0174, 0.3497, 0.9229], ["O", 0.6376, 0.4783, 0.6585], ["Y", 0.4736, 0.3771, 0.6915], ["Y", 0.0217, 0.5391, 0.7419], ["B", 0.4351, 0.8403, 0.6329], ["O", 0.9531, 0.6255, 0.9226], ["B", 0.7543, 0.6734, 0.7858], ["O", 0.6674, 0.7067, 0.8004], ["O", 0.8168, 0.5369, 0.7314], ["O", 0.8343, 0.3645, 0.8795], ["O", 0.504, 0.9724, 0.6204], ["O", 0.2576, 0.6966, 0.8222], ["B", 0.0563, 0.671, 0.6293], ["B", 0.4122, 0.9612, 0.8852], ["B", 0.5443, 0.3396, 0.8908], ["O", 0.181, 0.5681, 0.6705], ["O", 0.0296, 0.56, 0.6144], ["O", 0.8598, 0.0076, 0.9241], ["O", 0.6646, 0.2904, 0.9612], ["O", 0.3051, 0.1472, 0.9029], ["O", 0.6592, 0.596, 0.711], ["O", 0.5037, 0.0068, 0.7689], ["B", 0.4987, 0.2309, 0.7453], ["O", 0.6927, 0.8192, 0.6166], ["O", 0.0681, 0.2057, 0.753], ["Y", 0.0686, 0.249, 0.7061], ["B", 0.9066, 0.6976, 0.9382], ["B", 0.8762, 0.3543, 0.8042], ["O", 0.4558, 0.19, 0.6634], ["O", 0.7481, 0.7478, 0.6575], ["O", 0.8569, 0.0586, 0.7099]]}, "definitions": "The barrier for holes is the channel's valence edge less the insulator's, and that for electrons is the insulator's conduction edge less the channel's. By our own rule, the glass's valence edge passes over one filled level for every 20 anions, which in oxides usually puts it 0.2 to 0.7 eV under the highest, and with nitrogen can put it further. Its conduction edge passes over up to as many empty levels that are spread over fewer than ten atoms.", "run_times": ["r²SCAN and HSE06 on the channel's crystal (4 atoms): 11 s on 16 vCPUs (Intel Xeon).", "melt, quench and vibrations of the glass with PET-MAD, 6 runs (125 atoms): 1,434 to 1,742 s each on 4 vCPUs (Intel Xeon).", "r²SCAN relaxation of the glass in the DFT code, 6 runs (125 atoms): 213 to 490 s each on 16 vCPUs (AMD EPYC, Intel Xeon).", "levels of the glass in the DFT code, once with HSE06 and twice with dielectric-dependent PBE0, 6 runs (125 atoms): 249 to 910 s each on 16 vCPUs (AMD EPYC, Intel Xeon).", "melt and quench of the insulator on the channel with PET-MAD, 10 runs (302 atoms): 720 to 1,773 s each on 16 vCPUs (AMD EPYC, Intel Xeon).", "r²SCAN relaxation of the stack in the DFT code, 10 runs (392 atoms): 512 to 1,611 s each on 16 vCPUs (AMD EPYC, Intel Xeon)."]}